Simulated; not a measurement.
{"material": "amorphous SiO₂/largely crystalline HfO₂ with an oxide layer of 50% Tb and 50% W", "family": "dipole layers between amorphous silica and largely crystalline hafnia", "design": {"dopant": "W", "codopant": "Tb", "share": 50}, "added_cations_1e14_per_cm2": {"Tb": 3.63, "W": 3.63}, "method": "Learned potentials made this structure. NEP89 quenched the two films, and PET-MAD relaxed them, and then, with every mass set to 25 u, melted the middle of the stack at 5000 K, held it at 3200 K for 4.5 ps, cooled it to 1400 K in 9 ps and then to 100 K, and relaxed it. r²SCAN in our DFT code at 500 eV (PAW, Γ point, dipole correction) then relaxed it for up to 12 steps, towards 0.12 eV/Å. Atoms tagged 0 stayed where the potentials put them, and those tagged 2 moved as one body. The undoped stacks' and crystalline oxides' values were calculated beforehand in our DFT code, with the same PAW files. A threshold shift is the vacuum step of a blank, which is the same stack with a layer of HfO₂, less this stack's. The learned potential is poor for open 4f shells, so it melted Y in place of Tb, and only the DFT relaxation tells the two apart. There Tb is trivalent, with its 4f electrons held in the core, so their levels are left out of the gap.", "check_against_measurements": "This method missed its check: for six elements, differences between mean shifts were 0.32 V off, where 0.25 was allowed and predicting no change gives 0.44. That supports a large change's direction, and not its size. The other quantities are unchecked. No measured shift was compared for Tb. No measured shift was compared for W.", "limits": "There is no silicon channel, gate metal or fixed charge, and the layer was put at the interface by hand. The potentials have no explicit long-range electrostatics. PET-MAD's energies favour large dipoles more than r²SCAN's do, so it probably exaggerates differences between layers. The slab's free faces can set its gap. The melt's height is fixed by an assumed volume for each oxide, which the added thickness mostly repeats.", "note": "This is one small glass. Its step scatters from glass to glass by 0.6 to 1.2 V, depending on the layer, so only the mean of many is a prediction. A state's shares are as our DFT code divides it among the atoms, and another division would give other shares.", "caution": "Some of these results are doubtful; see the notes after them.", "zero_of_the_shifts": "The blank only adds HfO₂ to HfO₂, which should shift nothing, yet its vacuum step lies 0.26 ± 0.05 V from that of the stack with no layer, for an unknown cause. So the zero of these shifts is unsure by about that much, and those from the blank were mostly more negative than the measured ones. This layer's mean shift is negative from the blank and positive from the stack with no layer, so the calculation doesn't show which way it moves a threshold.", "threshold_shift_of_all_cells_V": {"mean": -0.208, "standard_error": 0.063, "cells": 125, "mean_from_the_stack_with_no_layer": 0.048}, "r2SCAN": {"vacuum_step_hafnia_less_silica_eV": -0.091, "slab_gap_eV": 1.948, "highest_filled_state_shares": {"Si": 0.0, "O": 0.96, "Hf": 0.04, "Tb": 0.0, "W": 0.0}, "lowest_empty_state_shares": {"Si": 0.03, "O": 0.39, "Hf": 0.01, "Tb": 0.01, "W": 0.56}, "threshold_shift_V": -1.704, "largest_force_left_eV_per_angstrom": 0.281, "dopants": {"Tb": {"effective_coordination_number": 5.76, "oxygen_bond_angstrom": 2.332, "share_of_its_oxygens_on_Si": 0.14, "share_of_its_oxygens_on_Hf": 0.68}, "W": {"effective_coordination_number": 4.44, "oxygen_bond_angstrom": 1.828, "share_of_its_oxygens_on_Si": 0.47, "share_of_its_oxygens_on_Hf": 0.21}}, "Si_O_Si_bridges": 42, "oxygens_on_one_Si": 12, "O_O_bonds": 0}, "structure_from_the_learned_potentials": {"cell_angstrom": [10.5, 10.5, 30.0], "elements": "Si O O Si O O Si O O O O O O O O O O O Si Si O Si O O O O Si Si O O Si O O Si Si O Si O Si Si O O O O Si Si O O O O O O O Si Si O O O Si Si Si O O Si O O O Si O O O Si O O O O Hf O O O O Hf O O O O Hf O O O O O O Hf O Hf O O Hf O O O O Hf Hf Hf Hf Hf O Hf Hf Hf Hf O Hf Hf Hf O Hf O O O O Hf O Hf O O O O O O O O O O Hf O O Hf O Hf O O O O Tb O W Tb O W O O Tb O O O O O O O W Tb O O O W O O", "tags": "00100110100011011001000010011011101100100111100001101101110010010111010111121121111211222212122221221222112121112122112211122111221212221122211211111111111111111111111111", "positions_angstrom": [[9.808, 4.388, 6.098], [6.827, 3.411, 7.891], [0.488, 7.711, 10.964], [0.954, 9.727, 6.545], [6.502, 7.398, 5.549], [4.925, 7.065, 10.012], [2.887, 4.46, 9.303], [2.878, 5.903, 8.453], [8.583, 7.386, 9.909], [0.759, 0.532, 5.559], [5.803, 4.938, 6.101], [9.678, 7.114, 7.553], [6.799, 6.498, 11.989], [4.137, 9.632, 11.307], [9.866, 4.404, 7.712], [3.108, 8.462, 9.149], [8.967, 3.301, 15.798], [4.779, 7.23, 7.386], [6.358, 0.833, 6.533], [8.717, 0.126, 11.25], [8.28, 4.0, 5.703], [10.03, 7.358, 5.99], [0.396, 3.266, 5.605], [7.738, 0.859, 7.432], [5.936, 4.815, 10.212], [0.888, 8.255, 5.864], [6.811, 3.658, 6.295], [0.759, 9.09, 11.728], [2.881, 0.219, 13.518], [4.859, 0.7, 7.249], [10.391, 4.077, 9.177], [7.778, 0.13, 14.807], [7.944, 4.118, 11.92], [3.263, 0.778, 7.683], [5.865, 3.553, 9.203], [2.834, 4.754, 10.941], [3.914, 7.117, 8.729], [10.159, 9.804, 7.567], [8.071, 2.869, 10.925], [6.037, 6.415, 6.744], [4.265, 3.652, 8.71], [3.958, 4.644, 14.461], [6.667, 2.482, 10.167], [1.481, 3.67, 9.058], [5.521, 6.073, 11.111], [0.844, 1.93, 6.41], [7.196, 6.24, 7.903], [6.655, 10.052, 5.552], [10.175, 5.834, 5.423], [4.918, 1.38, 12.686], [10.357, 5.407, 10.086], [2.39, 1.992, 6.973], [1.642, 9.996, 10.755], [4.288, 10.446, 12.684], [7.415, 8.677, 5.946], [7.463, 9.738, 11.875], [9.322, 3.081, 9.893], [3.329, 0.678, 9.292], [9.21, 0.554, 8.079], [8.287, 7.394, 8.321], [1.27, 6.475, 15.345], [6.299, 2.237, 5.688], [8.869, 8.301, 5.302], [3.085, 9.779, 10.077], [10.222, 1.77, 7.609], [9.281, 6.317, 12.327], [8.485, 1.601, 11.834], [7.905, 5.534, 12.696], [7.6, 8.695, 7.588], [8.934, 0.198, 9.654], [2.43, 9.941, 7.213], [9.767, 6.69, 10.819], [6.283, 2.806, 14.288], [10.28, 6.616, 15.882], [8.985, 5.415, 18.102], [6.27, 9.048, 24.687], [5.869, 2.757, 18.242], [6.209, 5.134, 21.004], [2.772, 9.051, 24.689], [2.295, 7.886, 20.277], [4.808, 9.347, 19.414], [1.046, 9.697, 20.234], [1.173, 1.18, 19.472], [4.517, 6.646, 22.684], [3.15, 2.587, 20.788], [2.487, 3.228, 13.023], [4.515, 2.648, 24.261], [9.768, 6.61, 24.646], [1.018, 9.37, 22.876], [2.768, 3.796, 24.698], [2.036, 7.952, 15.522], [6.266, 1.355, 24.632], [7.814, 7.283, 19.229], [2.769, 10.485, 23.155], [1.011, 1.4, 22.676], [6.27, 10.486, 23.159], [4.514, 1.395, 22.675], [0.945, 6.485, 18.294], [9.77, 10.49, 23.162], [9.77, 9.053, 24.693], [6.93, 2.093, 16.678], [4.52, 9.368, 22.87], [8.019, 1.399, 22.679], [4.52, 7.902, 24.265], [1.062, 2.677, 20.756], [7.851, 1.971, 20.592], [1.016, 2.648, 24.266], [4.383, 4.154, 20.65], [6.263, 3.797, 24.688], [1.047, 6.204, 20.279], [9.636, 7.356, 17.91], [7.996, 5.443, 19.964], [8.021, 7.902, 24.266], [3.959, 6.754, 17.489], [6.267, 5.236, 23.165], [2.767, 5.237, 23.171], [3.916, 4.935, 16.756], [0.255, 10.255, 15.156], [1.019, 7.904, 24.271], [9.767, 1.357, 24.636], [7.514, 3.572, 19.175], [0.536, 2.01, 17.088], [7.615, 7.984, 14.233], [9.769, 5.24, 23.172], [8.022, 6.648, 22.683], [3.413, 8.256, 18.704], [9.755, 10.392, 21.02], [6.49, 0.127, 21.05], [8.019, 4.122, 22.878], [8.023, 9.371, 22.873], [2.067, 9.703, 18.294], [2.769, 6.609, 24.642], [9.063, 9.288, 17.625], [2.764, 1.355, 24.626], [1.018, 4.123, 22.884], [6.272, 6.606, 24.636], [2.313, 1.273, 17.679], [5.731, 2.449, 20.358], [4.514, 4.119, 22.873], [8.017, 2.65, 24.265], [9.766, 3.799, 24.698], [4.549, 0.653, 20.445], [2.769, 5.293, 21.052], [1.015, 6.651, 22.688], [3.394, 2.863, 16.583], [4.489, 4.264, 18.634], [3.951, 2.274, 14.459], [7.982, 0.911, 18.93], [7.238, 3.692, 15.448], [8.102, 9.334, 19.903], [1.05, 4.152, 19.405], [7.063, 9.491, 13.686], [5.197, 9.453, 13.7], [7.633, 5.151, 14.259], [8.952, 0.843, 16.86], [9.588, 2.779, 20.898], [6.012, 4.476, 16.604], [4.302, 1.356, 18.528], [1.956, 5.23, 16.14], [10.257, 8.106, 19.799], [4.446, 5.925, 12.334], [9.734, 5.531, 20.991], [1.819, 9.655, 14.793], [0.183, 4.288, 17.371], [2.816, 0.203, 15.948], [1.445, 8.749, 13.148], [9.93, 9.929, 12.037], [2.961, 4.934, 12.907], [1.682, 5.99, 13.722], [2.772, 10.391, 21.099]]}, "structure_after_r2SCAN": {"cell_angstrom": [10.5, 10.5, 30.0], "elements": "Si O O Si O O Si O O O O O O O O O O O Si Si O Si O O O O Si Si O O Si O O Si Si O Si O Si Si O O O O Si Si O O O O O O O Si Si O O O Si Si Si O O Si O O O Si O O O Si O O O O Hf O O O O Hf O O O O Hf O O O O O O Hf O Hf O O Hf O O O O Hf Hf Hf Hf Hf O Hf Hf Hf Hf O Hf Hf Hf O Hf O O O O Hf O Hf O O O O O O O O O O Hf O O Hf O Hf O O O O Tb O W Tb O W O O Tb O O O O O O O W Tb O O O W O O", "tags": "00100110100011011001000010011011101100100111100001101101110010010111010111121121111211222212122221221222112121112122112211122111221212221122211211111111111111111111111111", "positions_angstrom": [[9.808, 4.388, 6.098], [6.827, 3.411, 7.891], [0.491, 7.819, 10.8], [0.954, 9.727, 6.545], [6.502, 7.398, 5.549], [4.933, 7.083, 10.001], [2.887, 4.452, 9.275], [2.878, 5.903, 8.453], [8.584, 7.38, 9.893], [0.759, 0.532, 5.559], [5.803, 4.938, 6.101], [9.678, 7.114, 7.553], [6.89, 6.541, 11.907], [4.322, 9.603, 11.169], [9.866, 4.404, 7.712], [3.123, 8.476, 9.112], [9.097, 3.16, 15.52], [4.779, 7.23, 7.386], [6.358, 0.833, 6.533], [8.775, 0.151, 11.254], [8.28, 4.0, 5.703], [10.03, 7.358, 5.99], [0.396, 3.266, 5.605], [7.738, 0.859, 7.432], [6.01, 4.868, 10.113], [0.888, 8.255, 5.864], [6.811, 3.658, 6.295], [0.818, 9.128, 11.66], [3.077, 0.056, 13.34], [4.859, 0.7, 7.249], [10.41, 4.084, 9.171], [7.762, -0.018, 14.723], [8.02, 4.195, 11.844], [3.263, 0.778, 7.683], [5.87, 3.561, 9.195], [2.871, 4.732, 10.883], [3.914, 7.117, 8.729], [10.159, 9.804, 7.567], [8.094, 2.897, 10.92], [6.037, 6.415, 6.744], [4.265, 3.652, 8.71], [4.128, 4.578, 14.382], [6.659, 2.512, 10.193], [1.487, 3.653, 9.02], [5.613, 6.094, 11.054], [0.844, 1.93, 6.41], [7.196, 6.24, 7.903], [6.655, 10.052, 5.552], [10.175, 5.834, 5.423], [5.552, 0.637, 13.067], [10.418, 5.436, 10.04], [2.39, 1.992, 6.973], [1.759, 10.038, 10.754], [4.482, 10.005, 12.713], [7.415, 8.677, 5.946], [7.579, 9.668, 11.791], [9.346, 3.086, 9.88], [3.378, 0.7, 9.278], [9.21, 0.554, 8.079], [8.287, 7.394, 8.321], [1.422, 6.339, 15.164], [6.299, 2.237, 5.688], [8.869, 8.301, 5.302], [3.172, 9.786, 10.052], [10.222, 1.77, 7.609], [9.389, 6.371, 12.271], [8.497, 1.624, 11.824], [8.007, 5.608, 12.647], [7.6, 8.695, 7.588], [8.958, 0.222, 9.649], [2.43, 9.941, 7.213], [9.826, 6.729, 10.756], [6.428, 2.912, 13.916], [10.416, 6.508, 15.619], [9.115, 5.271, 17.799], [6.422, 8.944, 24.372], [5.989, 2.626, 17.96], [6.365, 5.005, 20.69], [2.924, 8.947, 24.373], [2.433, 7.778, 19.984], [4.972, 9.232, 19.125], [1.181, 9.58, 19.952], [1.293, 1.064, 19.198], [4.669, 6.542, 22.369], [3.291, 2.45, 20.472], [2.938, 3.008, 12.829], [4.667, 2.544, 23.945], [9.92, 6.506, 24.33], [1.171, 9.266, 22.56], [2.921, 3.692, 24.383], [2.235, 7.796, 15.347], [6.418, 1.251, 24.316], [7.968, 7.122, 18.953], [2.921, 10.381, 22.84], [1.163, 1.296, 22.36], [6.423, 10.382, 22.843], [4.667, 1.291, 22.36], [1.071, 6.387, 18.011], [9.922, 10.386, 22.846], [9.922, 8.949, 24.378], [6.972, 1.994, 16.311], [4.672, 9.264, 22.554], [8.171, 1.295, 22.364], [4.672, 7.798, 23.95], [1.202, 2.568, 20.48], [8.008, 1.827, 20.277], [1.168, 2.544, 23.95], [4.536, 4.015, 20.386], [6.416, 3.692, 24.373], [1.199, 6.088, 19.99], [9.753, 7.228, 17.644], [8.151, 5.28, 19.666], [8.174, 7.798, 23.951], [4.146, 6.665, 17.237], [6.419, 5.132, 22.849], [2.919, 5.133, 22.856], [4.085, 4.849, 16.553], [0.458, 10.12, 15.058], [1.171, 7.8, 23.955], [9.919, 1.253, 24.321], [7.66, 3.417, 18.859], [0.713, 1.874, 16.789], [7.806, 7.924, 14.025], [9.921, 5.136, 22.856], [8.174, 6.544, 22.368], [3.57, 8.158, 18.436], [9.88, 10.313, 20.701], [6.647, 0.013, 20.747], [8.172, 4.018, 22.563], [8.175, 9.267, 22.558], [2.206, 9.591, 18.0], [2.921, 6.505, 24.326], [9.184, 9.157, 17.365], [2.917, 1.25, 24.311], [1.17, 4.019, 22.568], [6.424, 6.502, 24.321], [2.46, 1.154, 17.454], [5.882, 2.331, 20.068], [4.666, 4.015, 22.558], [8.169, 2.546, 23.95], [9.918, 3.695, 24.382], [4.7, 0.534, 20.17], [2.925, 5.17, 20.739], [1.167, 6.547, 22.372], [3.591, 2.733, 16.355], [4.632, 4.131, 18.382], [4.298, 2.068, 14.364], [8.066, 0.786, 18.591], [7.378, 3.617, 15.219], [8.222, 9.19, 19.628], [1.219, 4.025, 19.104], [7.052, 9.377, 13.565], [5.217, 8.773, 13.545], [7.792, 5.191, 14.191], [9.074, 0.712, 16.586], [9.723, 2.697, 20.563], [6.18, 4.4, 16.399], [4.459, 1.209, 18.252], [2.107, 5.11, 15.972], [10.389, 7.998, 19.526], [4.574, 5.826, 12.274], [9.892, 5.415, 20.677], [2.006, 9.51, 14.662], [0.32, 4.138, 17.092], [3.07, 0.085, 15.726], [1.527, 8.652, 13.026], [10.051, 10.039, 12.015], [3.152, 4.779, 12.831], [1.785, 5.788, 13.57], [2.919, 10.272, 20.784]]}, "notes_on_the_results": {"known_limit": "Where our DFT code holds a lanthanide's 4f shell in the core, it uses pslibrary's PAW files with an added f projector. That projector was set by agreement with VASP, so a repeat in VASP isn't wholly independent. "}, "run_times": ["melt and quench of 2 cells with the learned potential PET-MAD, 64 runs (170 atoms): 2,822 to 5,839 s each on 4 vCPUs (AMD EPYC, Intel Xeon).", "r²SCAN relaxation in our DFT code, 128 runs (170 atoms): 163 to 1,241 s each on 16 vCPUs (AMD EPYC, Intel Xeon).", "HSE06 single point in our DFT code, 3 runs (170 atoms): 606 to 1,069 s each on 16 vCPUs (AMD EPYC, Intel Xeon)."]}